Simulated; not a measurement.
{"formula": "Zr3TiCu2", "space_group": "P4/mmm", "property": "optical response and colour of a metal", "method": {"name": "r²SCAN", "program": "dft", "known_error": "In our tests on 21 metals, its reflectance near 633 nm missed the measured one by 4 percentage points in the median, but by 19 to 28 in copper, TiN and AuAl₂, and in an earlier test by 38 in VN."}, "notes": ["The spectrum is that of independent particles, without local fields or spin–orbit coupling. The free electrons' damping isn't calculated, but taken as 0.1 eV. The transitions between bands are smeared by 0.1 eV, and their lifetimes, which would smooth peaks and dips, are left out.", "A reflectance is a flat surface's at normal incidence, and the colour is that of its mirror reflection in daylight. They and ε are means over polarisations. The film is free-standing and has that mean ε, and the sunlight is AM1.5G. The sphere is far smaller than the wavelength, and a value for a range is a mean over photon energy.", "r²SCAN puts the filled d bands of Cu too high, so any transitions from them begin too low, in a true metal by some tenths of an eV. These are the figures of the magnetic order that is given, and can change much with that order. The plasma energy and colour can be far off if the moments are false.", "The lowest plasmon is taken as the first energy at which ε₁ rises through zero with an ε₂ under 2, or under 5 if that zero is sharp. The strongest peak of energy loss can lie far higher. Over 8 eV ε₁ often grazes zero, so the plasmon can be many eV wide, and another zero could have counted. Its energy hasn't been tested against measurement.", "The remaining notes are on the crystal's structure and ground state.", "r²SCAN can give a metal moments that are too large, or that the real one lacks, and can choose the wrong order."], "caution": "The crystal's structure or ground state is in some doubt; see the notes after the results.", "structure": {"cell": {"a": 3.189, "c": 10.791}, "sites": [["Zr", "1a", 0, 0, 0], ["Zr", "2g", 0, 0, 0.3161], ["Ti", "1d", 0.5, 0.5, 0.5], ["Cu", "2h", 0.5, 0.5, 0.1595]], "relaxed_in": "r²SCAN", "starting_structure": "a calculated one from the Alexandria database"}, "values": {"unscreened_plasma_energy_of_free_electrons_eV": 3.63, "least_unscreened_plasma_energy_over_polarisations_eV": 2.76, "polarisation_of_plasmon_and_onset": "across c", "lowest_plasmon_eV": 15.73, "interband_onset_eV": null, "reflectance_percent": {"450 nm": 50, "550 nm": 56, "633 nm": 60, "650 nm": 61}, "permittivity_at_633_nm": {"ε1": -6.2, "ε2": 19}, "interband_ε2": {"0.5 eV": 80, "0.75 eV": 51, "1 eV": 46, "1.25 eV": 34, "1.5 eV": 31, "2 eV": 18, "3 eV": 13, "5 eV": 9.4}, "plasmonic_quality_−ε1/ε2_at_633_nm": 0.33, "colour_CIELAB": {"L*": 79, "a*": 2, "b*": 6, "C*": 7}, "sunlight_absorbed_by_an_opaque_piece_percent": 38, "daylight_through_a_10_nm_film_percent": 27, "width_of_hyperbolic_range_eV": 0.0, "absorption_of_a_small_sphere_in_water_um2_per_um3": {"400 to 700 nm": 17, "700 to 1350 nm": 4.4}, "mean_interband_ε2_from_800_to_2500_nm": 46}, "ground_state": {"method": "r²SCAN", "program": "dft", "energy_above_hull_meV_per_atom": 68, "magnetic_order": "ferromagnetic", "kind_of_order_is_decided_in_this_method": false}, "notes_on_the_results": {"notes": ["The free electrons' plasma energy is 3.63 eV (4.0 across c and 2.8 along c). The plasmon is given for light polarised across c, where the crystal conducts best. With the transitions between bands, the lowest plasmon lies at 15.73 eV, where that polarisation's ε₁ rises through zero and ε₂, with the free electrons' part, is 0.66.", "For light polarised across c, the ε₂ of the transitions between bands is already over 1 at 0.3 eV, the lowest energy that is looked at, so no onset is given. A clear window, in which it stays under 1 just above the plasmon, is looked for only where the plasmon lies under 5 eV.", "The absorption of a small sphere of it in water has no strong, clear peak between 0.5 and 5 eV, but rises to 56 μm² per μm³ by 5 eV. The sphere's plasmon needs ε₁ near −3.5 and a small ε₂.", "From 0.51 eV to 0.96 eV, ε₁ is negative for one polarisation and positive for another, and that is the widest of several such stretches. But to count as hyperbolic it has to be larger in size than ε₂ in both, and no such range is 0.05 eV wide. Within that stretch it comes nearest at 0.62 eV, where ε is −42 + 71i across c and 7.1 + 72i along c.", "The remaining notes are on the crystal's structure and ground state.", "Another structure of this formula, one from the Materials Project in space group P4mm, lies 53 meV per atom below the crystal.", "The magnetic order is undecided, since the lowest states are too close to rank with confidence."]}, "run_times": {"this_property": ["r²SCAN single point with independent-particle optics (6 atoms, 968 k-points, 484-point k-mesh for the optics, 98 bands, k·p interpolation between the k-points, spin-polarised): 1.9 min on 4 vCPUs (Intel Xeon)."]}}